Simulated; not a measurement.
{"fragment": "Al(N(CH3)2)(Me-amd)", "formula": "AlC6H15N3", "abbreviations": {"Me-amd": "N,N'-dimethylacetamidinate, C4H9N2"}, "face": "NiAl(110)", "about": "Part of a network of reactions for the thermal atomic layer deposition of NiAl on itself. The slab was cut from the crystal at rev-vdW-DF2's lattice (a = 2.881 Å), and is 6.2 Å thick, with its lowest 50% of atoms held and Al and Ni outermost. In rev-vdW-DF2 it had the lowest surface energy of 8 endings of 5 low-index faces that aren't polar, each in its smallest cell, at chemical potentials midway between those of the film's equilibria with its two neighbouring solids. In rev-vdW-DF2's tests of this slab with Cl, CO and an adatom, a finer k-mesh than the energies' moved an energy of adsorption by up to 0.02 eV (1.2%), a wider cell (where the site was the same) by 0.01 eV (1.1%), and more held layers by 0.04 eV (2.9%), where the percentages are of those energies' mean size.", "method": "Plane-wave PAW DFT. rev-vdW-DF2 made the structures and vibrations, from starts that learned potentials proposed, and r²SCAN+rVV10, optB88-vdW and RPBE are single points on those structures. optB88-vdW is close kin to rev-vdW-DF2, so their agreement shows little, and RPBE has no dispersion, so it binds large fragments too weakly. A star marks what is adsorbed. Each fragment is alone in its cell on a clean face, where a film that grows is crowded and rough. Energies are electronic, with no zero-point energy unless they say so. The slab is Al56Ni56, with its lowest 56 atoms held, in a cell of 1.64 nm² by 25 Å, with a dipole correction. Its k-mesh is 2×2 shifted for structures and 3×3 for energies, which are extrapolated from a Gaussian smearing of 0.2 eV. Each energy had a search for lower electronic states. rev-vdW-DF2's also tested for a magnet, and the other methods have spin only where it found one. Free molecules and solids were relaxed in rev-vdW-DF2 too, in cells and meshes of their own, and each method has one cutoff for them and the slab. Atoms count as bonded within 1.22 times the sum of their covalent radii plus 0.1 Å, and hollows of different stacking aren't told apart. Wavenumbers are with the slab held still, so by the reduced mass the stretch of a bond to one of its atoms is too low, by up to about half where that atom is much the lighter.", "search": "The learned potential PET-MAD relaxed 112 starts, which were made by docking it at random sites. It then tried 96 changes to the lowest. Another learned potential relaxed 144 more starts. DFT relaxed 4 of the proposed structures.", "known_errors": ["Against 9 binding energies of H, O and small molecules on Ru, Rh and Ir, derived from measurements, the mean absolute error was 0.33 eV (29% of the mean size) in rev-vdW-DF2, 0.49 (43%) in r²SCAN+rVV10, 0.33 (29%) in optB88-vdW and 0.29 (25%) in RPBE. In rev-vdW-DF2, all of them were too strong. RPBE's error is mostly that of NH₃ and two alkanes, which it binds too weakly or not at all. In rev-vdW-DF2, 7 differences between them of over 0.2 eV (0.61 on average) were 25% off, and 100% had the right sign. So rev-vdW-DF2 missed our pass mark (0.2 eV and 25%, with differences under 50% off and 85% right in sign). Trends between faces are barely tested. No measured case had a halogen, a precursor or a large ligand, or was on Mo or a compound.", "In all 26 whole reactions that were checked against tabulated enthalpies (of metal halides, carbonyls and RuO₄), all four methods put the way from the gaseous precursor to the film too far uphill, by a mean 1.6 to 1.9 eV a molecule (47% to 57% of the mean size). Their spread doesn't show this error, and how it's shared among the steps is unknown.", "A random 75 early fragments were searched again, about three times as hard and from another seed. In rev-vdW-DF2 that found a state over 0.1 eV lower (3% of a mean formation energy) in 6 of them, by at most 0.8 eV. The larger ones among them had had about 50 to 65 starts on PET-MAD, where later ones have 112."], "formation_energy_eV": {"reaction": "Al(solid) + 6 CH4(g) + 3 NH3(g) → Al(N(CH3)2)(Me-amd)* + 9 H2(g)", "rev-vdW-DF2": 2.88, "r²SCAN+rVV10": 3.49, "optB88-vdW": 2.51, "RPBE": 5.68, "range": "3.17 eV, 87% of their mean size (0.98 eV without RPBE)", "signs": "agree"}, "in_rev-vdW-DF2": {"bonded": "Al to 2 Al and 2 Ni; N to 1 Al", "bonds_to_the_slab_Å": {"Al1–Ni(s)": [2.36, 2.94], "Al1–Al(s)": [2.81, 2.96], "N6–Al(s)": [2.06]}, "own_bonds_Å": {"Al1–N6": 1.94, "C2–N6": 1.48, "N6–C7": 1.48, "Al1–N15": 1.94, "C11–N15": 1.45, "Al1–C16": 2.35, "N15–C16": 1.34, "C16–C17": 1.49, "Al1–N21": 1.94, "C16–N21": 1.34, "N21–C22": 1.45}, "bader_charge_e": 0.4, "bader_charges_e": {"Al1": 2.16, "C2": 0.3, "N6": -1.49, "C7": 0.29, "C11": 0.36, "N15": -1.37, "C16": 0.97, "C17": 0.01, "N21": -1.36, "C22": 0.36}, "work_function_eV": {"clean": 4.87, "with_it": 3.75}, "d_band_centre_of_the_bonded_atoms_when_clean_eV": -1.54, "largest_move_of_a_slab_atom_Å": 0.32, "structure_Å": "Al1 0.00 0.00 2.01; C2 1.09 -2.45 3.06; H3 1.91 -3.19 3.01; H4 0.87 -2.22 4.12; H5 0.20 -2.90 2.60; N6 1.47 -1.21 2.34; C7 2.62 -0.59 3.05; H8 2.36 -0.41 4.11; H9 2.87 0.37 2.59; H10 3.51 -1.25 3.00; C11 0.48 2.83 3.50; H12 1.45 2.93 2.99; H13 0.65 2.97 4.58; H14 -0.17 3.64 3.13; N15 -0.06 1.51 3.21; C16 -1.20 1.04 3.74; C17 -2.12 1.84 4.61; H18 -2.79 2.44 3.96; H19 -2.75 1.19 5.23; H20 -1.57 2.53 5.25; N21 -1.45 -0.19 3.29; C22 -2.66 -0.94 3.56; H23 -2.65 -1.35 4.59; H24 -3.57 -0.33 3.44; H25 -2.72 -1.78 2.86; Al(s) -0.73 1.99 -0.05; Al(s) 1.72 -1.44 0.31; Ni(s) 1.61 1.09 -0.19; Ni(s) -0.67 -0.50 -0.20"}, "run_times": ["a search for a fragment's poses with the learned potential PET-MAD (137 atoms): 1,032 s on 16 vCPUs (AMD EPYC).", "relaxations with a learned potential, and not DFT (137 atoms): 59 s on one shared H100.", "rev-vdW-DF2 relaxation of a slab, 5 runs (112 to 137 atoms): 39 to 1,416 s each on 16 vCPUs (AMD EPYC, Intel Xeon).", "rev-vdW-DF2 single point on a slab, with a search for lower electronic states, 3 runs (112 to 137 atoms): 30 to 351 s each on 16 vCPUs (AMD EPYC).", "r²SCAN+rVV10 single point on a slab, with a search for lower electronic states, 2 runs (112 to 137 atoms): 181 to 925 s each on 16 vCPUs (AMD EPYC, Intel Xeon).", "optB88-vdW single point on a slab, with a search for lower electronic states, 2 runs (112 to 137 atoms): 49 to 105 s each on 16 vCPUs (AMD EPYC, Intel Xeon).", "RPBE single point on a slab, with a search for lower electronic states, 2 runs (112 to 137 atoms): 39 to 203 s each on 16 vCPUs (AMD EPYC, Intel Xeon).", "rev-vdW-DF2 force constants of an adsorbate by finite differences in the DFT code, 5 runs (137 atoms): 904 to 2,675 s each on 16 vCPUs (AMD EPYC, Intel Xeon)."]}